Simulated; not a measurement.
{"formula": "Y5NiBi2", "space_group": "Pnma", "property": "Bader charges", "method": {"name": "r²SCAN+rVV10, with Bader's analysis of the density", "program": "our DFT code", "known_error": "In our tests on over 100 crystals, our DFT code's and VASP's mean charges of an element differed by 0.01 e in the median, and by about 0.3 e at most, in perchlorates, where our DFT code's match a calculation with all the electrons."}, "notes": ["Sites are numbered by element in the order of the structure's list, and are given only where an element's atoms differ by 0.05 e or more.", "A Bader charge is not an oxidation state: in a salt it's usually smaller, and in an alloy it also counts how the atoms share the space.", "Our own script averages the atoms' charges, and gives any maximum of the density on a bond between two like atoms of a non-metal or metalloid to those atoms.", "Electrons between the atoms, as in an electride, count as an atom's unless the density has a maximum there.", "The values leave out spin–orbit coupling.", "The remaining notes are on the crystal's structure and ground state.", "r²SCAN+rVV10 can give a metal moments that are too large, or that the real one lacks, and can choose the wrong order."], "structure": {"cell": {"a": 12.305, "b": 8.842, "c": 8.058}, "sites": [["Y", "4c", 0.0014, 0.25, 0.0463], ["Y", "4c", 0.1897, 0.25, 0.625], ["Y", "4c", 0.2976, 0.25, 0.1575], ["Y", "8d", 0.0658, 0.538, 0.3218], ["Ni", "4c", 0.0106, 0.25, 0.4265], ["Bi", "8d", 0.1738, 0.0076, 0.9325]], "relaxed_in": "r²SCAN+rVV10", "starting_structure": "a calculated one from the Alexandria database"}, "values": {"mean_charges_e": {"Y": 1.35, "Ni": -2.72, "Bi": -2.01}, "charges_of_unlike_sites_e": {"Y1": 1.23, "Y2": 1.44, "Y3": 1.51, "Y4": 1.28}, "mean_basin_volumes_Å3": {"Y": 19.7, "Ni": 34.4, "Bi": 43.0}}, "ground_state": {"method": "r²SCAN+rVV10", "program": "our DFT code", "energy_above_hull_meV_per_atom": 0, "magnetic_order": "ferromagnetic", "kind_of_order_is_decided_in_this_method": false}, "run_times": {"this_property": ["Our DFT code, r²SCAN+rVV10 single point with Bader charges (32 atoms, 96 k-points, spin-polarised): 5.3 min on 16 vCPUs (Intel Xeon)."]}}